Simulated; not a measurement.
{"formula": "Zr5Al3N", "space_group": "P6_3/mcm", "property": "Bader charges", "method": {"name": "r²SCAN, with Bader's analysis of the density", "program": "our DFT code", "known_error": "In our tests on over 100 crystals, our DFT code's and VASP's mean charges of an element differed by 0.01 e in the median, and by about 0.3 e at most, in perchlorates, where our DFT code's match a calculation with all the electrons."}, "notes": ["Sites are numbered by element in the order of the structure's list, and are given only where an element's atoms differ by 0.05 e or more.", "A Bader charge is not an oxidation state: in a salt it's usually smaller, and in an alloy it also counts how the atoms share the space.", "Our own script averages the atoms' charges, and gives any maximum of the density on a bond between two like atoms of a non-metal or metalloid to those atoms.", "Electrons between the atoms, as in an electride, count as an atom's unless the density has a maximum there."], "structure": {"cell": {"a": 8.228, "c": 5.644}, "sites": [["Zr", "4d", "1/3", "2/3", 0], ["Zr", "6g", 0.2228, 0, 0.25], ["Al", "6g", 0.597, 0, 0.25], ["N", "2b", 0, 0, 0]], "relaxed_in": "r²SCAN", "starting_structure": "a calculated one from the Materials Project"}, "values": {"mean_charges_e": {"Zr": 1.14, "Al": -1.29, "N": -1.84}, "charges_of_unlike_sites_e": {"Zr1": 0.74, "Zr2": 1.41}, "mean_basin_volumes_Å3": {"Zr": 16.5, "Al": 23.6, "N": 12.2}}, "ground_state": {"method": "r²SCAN", "program": "our DFT code", "energy_above_hull_meV_per_atom": 52, "magnetic_order": "none"}, "run_times": {"this_property": ["Our DFT code, r²SCAN single point with Bader charges (18 atoms, 324 k-points): 34 s on 4 vCPUs (AMD EPYC)."]}}